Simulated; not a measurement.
{"formula": "HgIn2NpCl6", "space_group": "R3", "property": "Mössbauer parameters", "of": {"nucleus": "237Np"}, "method": {"name": "r²SCAN", "program": "dft", "known_error": "In our tests its isomer shifts missed 6 measured ones by 6 mm/s on average, of a range of 92."}, "notes": ["The parameters are for atoms at rest. They are calculated with harder PAW data than usual. Velocities are for the γ ray of 59.54 keV. They are calculated without the U, on the structure and in the magnetic order that r²SCAN+U gave. The coupling is eQVzz, for the ground level's tabulated quadrupole moment Q of +3886 mb (Stone, IAEA, INDC(NDS)-0833, 2021).", "The isomer shift is against NpAl₂, from the density at the nucleus by a straight line that is fitted to the measured shifts of 6 sites. So few sites, of which only one is in a metal, make the known error itself unsure. The one of Np(VI) was missed by 16 mm/s when it was left out of the fit. We haven't compared this nucleus's calculated couplings with measured ones.", "Spin–orbit coupling is left out, which can move the gradients at and beside Hg, In and Np. In our tests it moved some heavy elements' by next to nothing, and Bi's in Bi₂Se₃ by over half.", "The gradients are those of the magnetic state, whose order, uneven filling of the orbitals or slight distortion can give a site a gradient or an asymmetry that the structure's symmetry forbids.", "The remaining notes are on the crystal's structure and ground state.", "The ground state's moments on neptunium are the spins alone, without the orbital moments that spin–orbit coupling brings. The real moments on neptunium, and their order, may be quite different, or they may vanish.", "r²SCAN+U can choose the wrong magnetic order, or give one to a crystal that really has none."], "caution": "The crystal's structure or ground state is in some doubt; see the notes after the results.", "structure": {"cell": {"a": 7.493, "c": 22.812}, "sites": [["Hg", "3a", 0, 0, 0], ["In", "3a", 0, 0, 0.1519], ["In", "3a", 0, 0, 0.6884], ["Np", "3a", 0, 0, 0.507], ["Cl", "9b", 0.0797, 0.3193, 0.4418], ["Cl", "9b", 0.1061, 0.7572, 0.2407]], "relaxed_in": "r²SCAN+U (U = 1 eV on Np)", "starting_structure": "a calculated one from the Alexandria database"}, "values": {"sites": {"Np": {"isomer_shift_mm_per_s": -4, "quadrupole_coupling_mm_per_s": null}}}, "ground_state": {"method": "r²SCAN+U", "program": "dft", "energy_above_hull_meV_per_atom": 152, "magnetic_order": "ferromagnetic", "kind_of_order_is_decided_in_this_method": false}, "notes_on_the_results": {"notes": ["At Np the calculation gives a quadrupole coupling eQVzz of +2.19 mm/s, from Vzz = +1.12 along c and η = 0, with Vzz in 10²¹ V/m².", "No quadrupole coupling is given as a value, since the f shell may be partly filled, and this calculation can't be relied on for which of its orbitals are filled.", "No hyperfine field is given, since at Np it usually comes mostly from the 5f electrons' orbital moment, which needs spin–orbit coupling.", "The remaining notes are on the crystal's structure and ground state.", "The magnetic order is undecided, since the lowest states are too close to rank with confidence. The spins lie 7.5 Å or more apart and hardly couple, so they would be paramagnetic at all but the lowest temperatures.", "The gap depends on the order: in r²SCAN+U and on the same k-points, another state, with opposed spins and no net moment, has a gap that is 0.05 eV wider.", "The electrons with a U may settle in several states, and this is the lowest that a search found in this cell."]}, "run_times": {"this_property": ["r²SCAN single point, 2 runs (10 atoms, spin-polarised): 45 s (25 k-points) and 2.1 min (100 k-points) on 4 vCPUs (Intel Xeon).", "r²SCAN single point with electric field gradients (10 atoms, 100 k-points, spin-polarised, 800 eV cutoff): 86 s on 16 vCPUs (Intel Xeon).", "Together these used 34 vCPU-minutes."]}}